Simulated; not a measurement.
{"formula": "Ta4Co5As5", "space_group": "I-4", "property": "quasiparticle band gap", "method": {"name": "G₀W₀ from r²SCAN with the DFT code's correction for the incomplete basis, without phonons or spin–orbit coupling, but for the values that name the coupling", "program": "The DFT code, with the basis correction from", "known_error": "In our tests on 9 compounds of Fe, Co or Ni, G₀W₀ from r²SCAN with the basis correction and the self-energy's diagonal alone missed 9 measured band gaps by 0.3 eV on average (by 35% in the median) and by 0.4 at worst, and was too wide in 8 and too narrow in 1. Spin–orbit coupling was included in 7 of those tests."}, "notes": ["If the gap lies between d levels of Co, it is among the least sure in GW, and can change by over 0.5 eV with the functional that GW starts from.", "For the gap with spin–orbit coupling, each band edge is moved as the coupling moves it in r²SCAN.", "Coordinates of k are in the reciprocal axes of the conventional cell."], "structure": {"cell": {"a": 8.854, "c": 5.656}, "sites": [["Ta", "8g", 0.0979, 0.2003, 0.2517], ["Co", "2a", 0, 0, 0], ["Co", "8g", 0.1061, 0.7095, 0.4876], ["As", "2c", 0, 0.5, 0.25], ["As", "8g", 0.0946, 0.2124, 0.7512]], "relaxed_in": "r²SCAN", "starting_structure": "a calculated one from the Open Quantum Materials Database"}, "values": {"band_gap_eV": 1.44, "gap_type": "indirect, but nearly direct", "valence_top_at": "near k = (0, 0, 0.58)", "conduction_bottom_at": "near k = (0.67, 0, 0)", "least_direct_gap_eV": 1.46, "least_direct_gap_at": "near k = (0, 0, 0.61)", "numerical_error_eV": 0.26, "quasiparticle_weight_at_valence_top": 0.7, "quasiparticle_weight_at_conduction_bottom": 0.74, "gap_between_the_same_states_in_r²SCAN_eV": 1.36, "gap_between_the_same_states_with_bare_exchange_eV": 7.2, "band_gap_with_spin_orbit_eV": 1.43, "conduction_bottom_with_spin_orbit_at": "zone-boundary point k = (0.5, 0.5, 0)", "least_direct_gap_with_spin_orbit_eV": 1.46}, "ground_state": {"method": "r²SCAN", "program": "dft", "energy_above_hull_meV_per_atom": 0, "band_gap_eV": 1.36, "band_gap_with_spin_orbit_eV": 1.34, "magnetic_order": "none"}, "notes_on_the_results": {"notes": ["Other k-points, in another valley or along a flat band, lie so near an edge in energy that whether the gap is direct is too close to tell. Taken at face value, the valence band is 0.03 eV lower at the zone-boundary point k = (0.5, 0, 0.5) than at a point near k = (0, 0, 0.58), and the conduction band is 0.02 eV higher at the zone-boundary point k = (0.5, 0.5, 0) than at a point near k = (0.67, 0, 0).", "On 24 k-points, with the screening and the empty bands cut off at 100 eV, G₀W₀'s gap is an unconverged 1.45 eV between the final edge states. Extrapolating the mesh, from 8 and 24 points, changes that by −0.01 eV. The DFT code's own correction for the incomplete basis, taken from two further runs on that finer mesh, one without it and one with it and with the program's own choice of bands and screening cutoff, changes it by −0.01 eV. An edge lies between the mesh's points, where the correction is interpolated. The numerical error is about ±0.26 eV, mostly from the basis. The basis's share of that error isn't measured for this crystal, but is taken as 40% of the correction, and at least 0.25 eV.", "The compact d levels of Co converge very slowly with the basis in GW, so where they form a band edge, the gap rests on the DFT code's correction for that basis, and may be off by a few tenths of an eV. Its accuracy isn't established for Co, where the error may be larger.", "Spin–orbit coupling changes r²SCAN's gap by under 0.02 eV.", "As is usual, this G₀W₀ takes only the self-energy's diagonal, and linearises the quasiparticle equation. The weights Z are from the runs without the basis correction.", "The DFT code gives the quasiparticle levels and their correction for the basis, and our own scripts extrapolate them in k-points and interpolate them onto a denser mesh of k-points."]}, "run_times": {"this_property": ["G₀W₀@r²SCAN quasiparticle energies with their ground state (14 atoms, 2×2×2 k-mesh, 609 bands, 100 eV screening cutoff): 17 s on 4 vCPUs (Intel Xeon).", "G₀W₀@r²SCAN quasiparticle energies with their ground state (14 atoms, 24 k-points, 609 bands, 100 eV screening cutoff): 24 s on 16 vCPUs (Intel Xeon).", "r²SCAN single point with band energies, 2 runs (14 atoms, 45 k-points, bands at 4 k-points): 11 to 21 s each on 4 vCPUs (Intel Xeon).", "G₀W₀@r²SCAN quasiparticle energies without the basis correction, with their ground state (14 atoms, 24 k-points, 609 bands, 100 eV screening cutoff): 61 s on 4 vCPUs (Intel Xeon).", "G₀W₀@r²SCAN quasiparticle energies with the basis correction, with their ground state (14 atoms, 24 k-points, 438 bands, 101 eV screening cutoff): 76 s on 4 vCPUs (Intel Xeon).", "r²SCAN+SOC single point with band energies (14 atoms, 45 k-points, with a search for the band edges over many further k-points): 76 s on 16 vCPUs (Intel Xeon).", "Together these used 39 vCPU-minutes."]}}